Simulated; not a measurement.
{"subject": "Segregation of P in place of Cu to the coincidence interface of Al-terminated θ-CuAl2(001) with N-terminated WC-type TaN(0001)", "series": ["Guests in place of Cu at the coincidence interface of Al-terminated θ-CuAl2(001) with N-terminated WC-type TaN(0001), in which the guest changes", "P in place of Cu at the interfaces of CuAl2 (θ phase), in which the other material or the faces that meet changes"], "method": "Plane-wave PAW r²SCAN, at a cutoff of 510 eV, with no spin–orbit coupling, zero-point energy or entropy. The periodic cell has 210 sites and one guest for every 1.08 nm² of the interface, 8.5 Å from its images. Its size is fixed, and its second interface, whose atoms are held, is 13.8 Å away across the CuAl2. The learned potential PET-MAD proposed forms at the interface from 42 starts. r²SCAN relaxed 8 of those forms, mostly the likeliest to be lowest. The perfect crystal, in a cell of 96 sites, was searched likewise. Throughout, the perfect crystal included, the guest replaces one Cu atom. It may prefer another sort of site, which isn't compared here. A guest beside a vacancy wasn't tried, and a large one may lie lower there. Nor was it tried on the sites of the TaN or inside that, where it may lie lower. Relaxations ran to 0.015 eV/Å, looser than the program's default, on 4 k-points with a Gaussian smearing of 0.25 eV. Each energy is a single point on 24 k-points, at a smearing of 0.15 eV, with a search for lower electronic states, extrapolated to no smearing. In those the program solves a few k-points and interpolates to the rest, which isn't its default, and the search's trials take a coarser mesh. The other cells' meshes are about as dense. The other methods are such single points on r²SCAN's lowest structures, scaled to their own volume of CuAl2: PBEsol (480 eV, lengths × 1.0011) and RPBE (480 eV, lengths × 1.0199). Neighbours are an element's atoms up to 1.25 times as far as its nearest. A Bader charge is left out where the program warned that the basins are ill-defined. A segregation energy is a form's energy less that of the guest's lowest form in the perfect crystal, so a negative one means that the interface binds it. Whether the guest would dissolve or precipitate isn't tested.", "known_errors": "In our tests on 6 cases at interfaces, twice the area moved the lowest segregation energy by 0.04 eV on average (8% of the mean size, and at most 0.11 eV), and the change in the work of separation by 0.07 eV on average (8% of the mean size, and at most 0.18 eV). Harder searches on other potentials found a form over 0.05 eV lower, in the bulk or at the interface, in none of 20 random cases, and on the faces in 4 of 20. None of those tests had a compound wire or SiO2. ", "lab_check": "Too few measurements could be compared to pass or fail our segregation energies at interfaces. Against the only one, a loosely measured enthalpy at Al's interface with Al₂O₃, r²SCAN bound the guest too weakly, by 57% of the measured size.", "clean_interface": {"method": "r²SCAN", "surface_cells_of_wire_and_partner": [3, 15], "angle_between_their_shortest_lattice_vectors_deg": 15.0, "wire_strain_percent": 0, "partner_principal_strains_percent": [0.1, -3.7], "wire_thickness_A": 13.8, "partner_thickness_A": 9.8, "wire_atoms_in_a_full_layer": 18, "wire_atoms_added_at_the_interface": 15, "wires_outer_layers": [{"atoms": 14, "spacing_from_the_partners_first_layer_A": 1.09}], "pairs_across_the_interface": {"Al-N": {"shortest_A": 1.87, "within_2.3_A": {"pairs_per_nm2": 38.9, "mean_A": 1.99}}, "Al-Ta": {"shortest_A": 2.94, "within_3.49_A": {"pairs_per_nm2": 38.9, "mean_A": 3.05}}, "Cu-N": {"shortest_A": 3.08}}, "work_of_separation_J_m2": 5.45, "parted_face": "The faces keep the interface's own arrangement or number of atoms, so they aren't both perfect.", "work_of_parting_one_layer_within_the_wire_J_m2": 2.54, "found_by": "learned potentials' searches over translations and the number of the wire's formula units, with the lowest forms relaxed in r²SCAN. The orientation and termination were chosen, and the interface was kept sharp.", "antisites": "The clean interface already has Cu on or near sites of the crystal's Al (2.6 to 3.2 Å from the plane) and Al on a site of the crystal's Cu (3.6 Å from the plane). Sites here are named by their atoms in the clean cell. So a guest or vacancy in such an atom's place is really on the other sublattice, and its binding includes that antisite's removal, while the other element in its place restores the crystal's order."}, "in_the_perfect_crystal": [{"form": "in place of Cu", "r²SCAN": {"site_without_the_guest": {"neighbours": "2 Cu at a mean 2.40 Å and 8 Al at a mean 2.56 Å", "Voronoi_volume_A3": 12.1}, "guest_to_neighbours_A": {"Cu": [2.37, 2.37], "Al": [2.65, 2.65, 2.65, 2.65, 2.65, 2.65, 2.65, 2.66]}, "guest_Voronoi_volume_A3": 13.2, "largest_move_of_the_host_A": 0.1, "guest_Bader_charge_e": -2.15}}], "at_the_interface": [{"form": "in place of Cu, 2.6 Å from the plane", "such_places_per_nm2": 0.93, "r²SCAN": {"site_without_the_guest": {"neighbours": "2 Cu at a mean 2.56 Å and 9 Al at a mean 2.75 Å", "Voronoi_volume_A3": 14.2}, "guest_off_that_site_A": 0.33, "guest_to_neighbours_A": {"Cu": [2.29], "Al": [2.48, 2.52, 2.53, 2.54, 2.75, 3.0, 3.04]}, "guest_Voronoi_volume_A3": 14.8, "largest_move_of_the_host_A": 0.26, "segregation_energy_eV": -1.0}}, {"form": "in place of Cu, 2.5 Å from the plane", "such_places_per_nm2": 0.93, "r²SCAN": {"site_without_the_guest": {"neighbours": "4 Cu at a mean 2.64 Å and 6 Al at a mean 2.58 Å", "Voronoi_volume_A3": 13.6}, "guest_to_neighbours_A": {"Cu": [2.34, 2.6, 2.7, 2.78], "Al": [2.5, 2.5, 2.65, 2.68, 2.73, 3.08]}, "guest_Voronoi_volume_A3": 14.3, "largest_move_of_the_host_A": 0.31, "segregation_energy_eV": -0.88}}, {"form": "in place of Cu, 2.5 Å from the plane", "such_places_per_nm2": 0.93, "r²SCAN": {"site_without_the_guest": {"neighbours": "6 Al at a mean 2.50 Å and 3 Cu at a mean 2.72 Å", "Voronoi_volume_A3": 13.5}, "guest_to_neighbours_A": {"Al": [2.42, 2.47, 2.51, 2.56, 2.66, 2.9], "Cu": [2.5, 2.65, 3.04], "N": [3.26, 3.53, 3.57]}, "guest_Voronoi_volume_A3": 14.5, "largest_move_of_the_host_A": 0.26, "segregation_energy_eV": -0.88}}, {"form": "in place of Cu, 2.2 Å from the plane (the roomiest site)", "such_places_per_nm2": 0.93, "r²SCAN": {"site_without_the_guest": {"neighbours": "7 Al at a mean 2.63 Å and 2 Cu at a mean 2.51 Å", "Voronoi_volume_A3": 15.8}, "guest_off_that_site_A": 1.33, "guest_to_neighbours_A": {"Cu": [2.28], "Al": [2.48, 2.51, 2.62, 2.62, 2.63, 3.09], "N": [3.1, 3.32, 3.5]}, "guest_Voronoi_volume_A3": 16.5, "largest_move_of_the_host_A": 0.44, "guest_Bader_charge_e": -1.9, "segregation_energy_eV": -0.86}}, {"form": "in place of Cu, 2.5 Å from the plane", "such_places_per_nm2": 0.93, "r²SCAN": {"site_without_the_guest": {"neighbours": "7 Al at a mean 2.57 Å and 3 Cu at a mean 2.66 Å", "Voronoi_volume_A3": 13.5}, "guest_to_neighbours_A": {"Cu": [2.42, 2.46, 2.98], "Al": [2.53, 2.58, 2.66, 2.67, 2.75, 2.79, 2.81]}, "guest_Voronoi_volume_A3": 14.4, "largest_move_of_the_host_A": 0.17, "guest_Bader_charge_e": -1.79, "segregation_energy_eV": -0.82}}, {"form": "in place of Cu, 2.6 Å from the plane", "such_places_per_nm2": 0.93, "r²SCAN": {"site_without_the_guest": {"neighbours": "5 Al at a mean 2.56 Å, 4 Cu at a mean 2.56 Å and 3 N at a mean 3.68 Å", "Voronoi_volume_A3": 13.7}, "guest_off_that_site_A": 0.36, "guest_to_neighbours_A": {"Al": [2.33, 2.48, 2.56, 2.69], "Cu": [2.37, 2.42, 2.45, 2.93]}, "guest_Voronoi_volume_A3": 14.0, "largest_move_of_the_host_A": 0.32, "segregation_energy_eV": -0.71}}, {"form": "in place of Cu, 2.5 Å from the plane (the tightest site)", "such_places_per_nm2": 0.93, "r²SCAN": {"site_without_the_guest": {"neighbours": "6 Al at a mean 2.54 Å, 3 Cu at a mean 2.50 Å and 1 N at a mean 3.08 Å", "Voronoi_volume_A3": 12.8}, "guest_to_neighbours_A": {"Cu": [2.36, 2.39, 2.55], "Al": [2.44, 2.48, 2.56, 2.56, 2.93], "N": [3.2, 3.99]}, "guest_Voronoi_volume_A3": 13.6, "largest_move_of_the_host_A": 0.27, "guest_Bader_charge_e": -1.87, "segregation_energy_eV": -0.51}}], "lowest_form": {"segregation_energy_eV": {"r²SCAN": -1.0, "PBEsol": -0.87, "RPBE": -0.84}, "agreement": "The methods agree on the sign. In r²SCAN, PBEsol and RPBE the interface binds the guest. They span 0.16 eV, or 16% of the largest."}, "cohesion": {"method": "The cell is parted between its two materials by 13 Å of vacuum, with a dipole correction, and relaxed. The change in the work of separation is the guest's energy on the faces less that in its lowest form at the interface (Rice and Wang's measure), so a positive one strengthens it and a negative one embrittles it. This is ideal brittle parting, with no plasticity, and it matters only as far as the guest gathers there. r²SCAN relaxed 3 of the potential's forms on the faces. The two materials stay joined at the cell's second interface.", "lab_check": "This sort missed its lab check, of the sign of a guest's effect on adhesion. With the guest in the lowest form that counted on either face, r²SCAN (in some cases r²SCAN+rVV10) had the right sign in 12 of 13 cases where it lowers a measured adhesion, and in 6 of 11 where it raises one (3 of 11 before we found values on oxides' faces unsound, and stopped counting them). With the guest kept on the wire's face those were 9 of 13 and 9 of 11. Most of the measurements are loose, and a bare face can be far more reactive than a real one.", "doubts": ["Some of these results are doubtful; see the notes after them."], "with_the_guest_on_the_face_of_the_wire": {"form": "0.5 Å beneath the outermost plane of the face of CuAl2, though open to the vacuum, with one Cu site left empty 2.7 Å away", "r²SCAN": {"site_without_the_guest": {"neighbours": "6 Al at a mean 2.51 Å and 4 Cu at a mean 2.62 Å", "Voronoi_volume_A3": 12.8}, "guest_off_that_site_A": 2.73, "guest_to_neighbours_A": {"Al": [2.38, 2.38, 2.4, 2.47]}, "largest_move_of_the_host_A": 1.44, "guest_Bader_charge_e": -2.23, "change_in_work_function_eV": -0.03, "segregation_energy_eV": -2.21}, "change_in_work_of_separation_eV_per_guest": {"r²SCAN": -1.22, "PBEsol": -0.89, "RPBE": -0.96}, "at_this_coverage": {"r²SCAN": {"J_m2": -0.18, "percent_of_the_clean_work": -3.3}}, "agreement": "The methods agree on the sign. In r²SCAN, PBEsol and RPBE it lowers the work of this parting, which may not be the easiest. They span 0.33 eV, or 27% of the largest."}, "with_the_guest_on_the_face_of_the_other_material": "No form there counted, so there's no value, though that parting may be the easier one.", "notes_on_the_results": {"doubts": ["The clean CuAl2 parts more easily within itself, so this isn't where the joint would break, and its own atoms may also gain by staying on the other face.", "So its faces are metastable, and the value of a guest that disturbs them is unsure by up to about 1.4 eV."]}}, "structure": {"about": "The lowest form at the interface, relaxed in r²SCAN, in Å, from the guest outwards. The interface is normal to z.", "cell": [[6.001, 6.001, 0.0], [-12.001, 6.001, 0.0], [1.585, -1.301, 23.64]], "atoms": "P 0.00 0.00 0.00; Cu 1.66 -0.72 -1.41; Al -1.17 1.17 1.85; Al 1.74 0.35 1.79; Al -0.32 -1.70 1.85; Al -1.94 -1.59 -0.40; Al -0.88 2.56 -0.51; Cu -2.86 0.78 -0.15; Al 0.73 -2.89 -0.35; Al 2.02 2.22 -0.50; Al 0.84 1.36 -2.75; N 0.49 1.53 2.87; Al -0.42 -1.78 -2.74; N -1.51 -0.48 2.91; N 1.30 -1.25 2.88; Al -2.40 0.16 -2.58; Cu 3.60 0.42 -0.10; Al 0.83 3.18 1.77; Al -3.14 -0.86 1.85; Al 3.47 -2.05 -0.33; Al 2.47 -2.55 1.95; Cu -1.39 -3.73 -1.44; Cu 1.67 -0.79 -3.82; Ta 0.09 -0.07 4.37; N -2.31 2.31 2.96; N -0.74 -3.30 2.90; Cu -1.26 2.19 -3.69; N 3.29 0.73 2.94; Al 3.68 0.22 -2.62; Cu -3.31 3.28 -0.07; Al 3.69 2.32 1.76; Al 2.60 -2.88 -2.72; Al -3.92 1.91 1.86; Al -4.66 -1.02 -0.51; Al -1.97 3.98 1.86; Al -0.44 0.10 -4.85; Al 0.55 -4.48 1.92; Al 4.63 -0.60 1.79; Al -3.27 -2.65 -2.75; Al -0.37 4.29 -2.65; Al -3.26 3.01 -2.54; N -3.53 -2.48 2.89; Ta 2.08 1.93 4.37; Ta -1.92 -2.08 4.38; Ta -0.72 2.73 4.39; Ta -2.71 0.72 4.40; N -0.33 4.33 2.90; N -4.31 0.31 2.95; Cu 2.48 -4.61 -0.77; Ta 2.89 -0.87 4.39; Ta 0.87 -2.87 4.40; N 2.03 -4.03 3.00; N 4.11 -2.10 2.94; Cu -5.41 1.41 -0.10; Al 0.75 -2.91 -4.95; Al 2.69 1.22 -5.03; Cu -4.35 -0.78 -3.85; Al 0.76 3.22 -5.00; Al -2.37 -1.85 -5.20; N -1.51 -0.48 5.81; N 0.48 1.53 5.81; Al -5.32 1.14 -2.60; Al -3.35 1.31 -4.87; N 1.28 -1.27 5.82; Cu 6.09 0.60 -0.21; Cu 4.70 -3.86 -1.42; Al -5.97 -0.02 1.87; Cu 5.93 -2.01 -0.09; Al 5.56 -1.79 -2.61; Cu 4.65 2.19 -3.91; Al 3.72 -1.76 -4.99; Cu 1.75 -0.86 -6.21; Al 5.33 -3.36 1.86; Ta -4.73 -1.28 4.39; Ta -3.51 3.51 4.42; Ta 4.88 1.11 4.39; N -3.14 5.06 2.99; N -5.10 3.11 2.98; N -2.31 2.32 5.83; N 3.28 0.72 5.82; N -0.73 -3.28 5.82; Cu -1.24 2.30 -6.20; N 6.11 -0.11 2.93; Ta 3.69 -3.70 4.37; Al -2.27 4.19 -4.98; Cu 4.66 -3.80 -3.89; Al 0.86 1.31 -7.00; Ta -5.51 1.52 4.42; N -3.53 -2.48 5.81; Al 6.63 1.23 -2.66; N -0.33 4.33 5.82; N -4.32 0.32 5.83; Ta 0.08 -0.08 7.28; Al -2.04 0.19 -7.01; Al 2.59 -4.76 -4.98; Al -0.33 -1.84 -7.12; Ta 5.69 -1.69 4.41; N 2.08 -4.07 5.83; N 4.08 -2.08 5.84; Al -7.49 -0.37 -0.41; Al 5.65 0.09 -4.95; Al 7.38 -1.34 1.83; N -7.06 1.14 2.99; Cu -4.35 -0.64 -6.38; Ta -1.92 -2.08 7.26; Ta -2.72 0.72 7.28; Ta 2.08 1.92 7.27; Ta -0.72 2.72 7.29; Al -5.27 3.14 -4.86; Ta 0.88 -2.88 7.28; Ta 2.88 -0.88 7.28; Al 7.77 -0.87 -1.23; Al -6.34 0.17 -5.06; Cu 4.73 2.04 -6.31; N -3.12 5.13 5.83; N -5.12 3.13 5.86; N 6.08 -0.08 5.83; Al 3.57 0.36 -7.76; Cu 7.67 -0.85 -3.76; Al 2.93 -2.53 -7.69; Al -0.23 4.14 -7.62; Al 0.88 -4.78 -7.19; Ta -7.54 -0.46 4.36; Al -8.27 0.20 -2.84; Ta -4.73 -1.28 7.28; Cu 1.46 -0.59 -8.67; N -1.53 -0.47 8.69; Ta -3.52 3.53 7.30; Ta 4.89 1.12 7.29; N 0.48 1.52 8.72; Ta 7.70 0.32 4.37; N 1.26 -1.26 8.70; Cu -0.82 1.84 -8.73; Ta 3.68 -3.68 7.31; Al -5.00 1.71 -7.29; Cu -4.32 5.02 -6.27; Al -2.86 3.35 -8.01; Al -3.52 -1.75 -8.40; N -7.13 1.13 5.83; Ta -5.52 1.52 7.30; N -2.31 2.33 8.71; N -0.73 -3.28 8.70; N 3.28 0.72 8.70; Al 5.55 -1.63 -7.38; Ta 5.68 -1.68 7.31; Al -1.04 -0.65 -9.36; Cu 1.84 1.96 -9.10; Cu -1.68 -3.42 -8.72; Cu -3.17 0.94 -9.04; N -3.54 -2.48 8.69; N -4.33 0.32 8.70; N -0.33 4.32 8.71; Al 0.75 -3.01 -9.29; N 2.07 -4.07 8.74; N 4.09 -2.09 8.74; Cu -7.29 2.28 -6.29; Ta 0.04 -0.06 10.22; Ta -7.52 -0.48 7.29; Ta -1.94 -2.07 10.11; Cu 2.50 -4.71 -9.07; Ta -2.74 0.73 10.13; Ta 2.11 1.91 10.18; Ta -0.71 2.70 10.20; Ta 0.85 -2.83 10.18; Ta 2.88 -0.90 10.16; Ta 7.68 0.32 7.30; N 6.08 -0.07 8.74; Cu -5.42 0.03 -9.17; Cu -1.80 5.39 -9.20; Al -8.26 0.17 -7.09; Cu 0.87 -1.20 -10.91; Cu 3.01 -2.67 -10.29; N 4.87 -4.87 8.74; Cu -4.56 5.12 -8.81; Al 0.03 1.58 -11.06; Ta -4.71 -1.28 10.17; Ta 4.84 1.13 10.20; Ta -3.53 3.50 10.21; Al 2.85 0.76 -11.01; Cu -7.13 2.12 -8.75; N 6.88 -2.87 8.74; Ta 3.68 -3.69 10.27; Al -1.22 -2.97 -11.09; Al -3.52 -0.76 -10.97; N 1.26 -1.21 11.50; N -1.61 -0.48 11.52; Ta -5.52 1.54 10.21; N 0.56 1.55 11.60; Al 5.50 -1.92 -10.24; Ta 5.70 -1.69 10.25; Al -4.31 1.99 -10.93; Al -0.60 4.43 -11.05; N -0.79 -3.22 11.54; N -2.32 2.28 11.60; N 3.26 0.64 11.58; Al 6.14 0.69 -10.63; N -3.50 -2.48 11.54; N -4.30 0.33 11.56; N 1.97 -4.05 11.52; N -0.31 4.32 11.61; N 4.09 -2.03 11.56; N 8.87 -0.87 8.73; Ta -7.53 -0.47 10.20; Al -3.55 5.14 -11.04; Ta 7.68 0.33 10.22; N 6.10 -0.05 11.77; Al -7.45 1.30 -11.04; N 4.93 -4.91 11.56; N 6.89 -2.86 11.55; N 8.91 -0.93 11.58"}, "run_times": ["relaxations with the learned potential PET-MAD, which propose the guest's sites, 3 runs (96 to 210 atoms): 83 to 872 s each on 16 vCPUs (AMD EPYC, Intel Xeon).", "r²SCAN relaxation, 4 runs (96 atoms): 77 to 697 s each on 8 vCPUs (AMD EPYC).", "r²SCAN single point, with a search for lower electronic states, in the DFT code, 2 runs (96 atoms): 359 to 537 s each on 8 vCPUs (AMD EPYC).", "PBEsol stresses of the perfect crystal, for its lattice, in the DFT code (6 atoms): 51 s on 16 vCPUs (AMD EPYC).", "PBEsol single point, with a search for lower electronic states, in the DFT code, 2 runs (96 atoms): 186 to 279 s each on 8 vCPUs (Intel Xeon).", "RPBE stresses of the perfect crystal, for its lattice, in the DFT code (6 atoms): 49 s on 16 vCPUs (AMD EPYC).", "RPBE single point, with a search for lower electronic states, in the DFT code, 2 runs (96 atoms): 194 to 235 s each on 8 vCPUs (AMD EPYC).", "r²SCAN relaxation, 2 runs (210 atoms): 14 to 26 s each on one H100.", "r²SCAN relaxation, 15 runs (210 atoms): 243 to 2,894 s each on 16 vCPUs (AMD EPYC, Intel Xeon, Intel Xeon 6975P-C).", "r²SCAN single point, with a search for lower electronic states, in the DFT code, 5 runs (210 atoms): 59 to 179 s each on one H100.", "r²SCAN single point, with a search for lower electronic states, in the DFT code, 7 runs (210 atoms): 1,198 to 2,430 s each on 16 vCPUs (AMD EPYC, AMD EPYC 9755, Intel Xeon, Intel Xeon 6975P-C).", "PBEsol single point, with a search for lower electronic states, in the DFT code (210 atoms): 930 s on 16 vCPUs (AMD EPYC 9755).", "PBEsol single point, with a search for lower electronic states, in the DFT code, 5 runs (210 atoms): 38 to 74 s each on one H100.", "RPBE single point, with a search for lower electronic states, in the DFT code (210 atoms): 756 s on 16 vCPUs (Intel Xeon).", "RPBE single point, with a search for lower electronic states, in the DFT code, 5 runs (210 atoms): 44 to 84 s each on one H100."]}